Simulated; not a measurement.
{"material": "amorphous As₁₇Ge₁₅Sb₅Te₆₃", "nominal_atomic_percent": {"As": 17.0, "Ge": 15.0, "Sb": 5.0, "Te": 63.0}, "how_its_cells_were_made": "A learned potential (a NEP) cooled 6 melts of about 100 atoms (starting temperature 1200 K) at 0.7 K/ps, under 0.3 GPa, and another, PET-MAD, annealed them. VASP, in r²SCAN+rVV10 without spin, then relaxed each glass's atoms and volume at 0 K. The melts were cooled under a load, which was chosen to bring six trial glasses near their measured densities. So fast a quench leaves more disorder than a real glass has, and the composition may really crystallise or unmix.", "cell": "Number 6 of 6. One cell's values scatter about the glass's.", "atoms_in_the_cell": {"As": 17, "Ge": 15, "Sb": 5, "Te": 63}, "structure": {"method": "A learned potential's quench, last relaxed in r²SCAN+rVV10 by our DFT code.", "cubic_cell_side_angstrom": 14.98, "positions_angstrom": {"As": [[2.34, 5.62, 14.84], [4.55, 3.04, 1.25], [6.45, 4.06, 9.98], [5.88, 11.23, 13.82], [13.74, 11.59, 2.84], [2.66, 8.39, 8.05], [9.64, 7.99, 7.68], [11.55, 4.43, 1.58], [4.04, 11.57, 2.44], [11.83, 0.81, 9.77], [0.72, 6.93, 7.35], [10.47, 14.55, 8.02], [2.47, 1.06, 4.41], [2.86, 1.51, 6.87], [8.48, 14.51, 9.6], [8.53, 9.43, 0.83], [11.95, 12.76, 1.46]], "Ge": [[10.18, 6.92, 13.74], [6.5, 11.82, 2.7], [4.09, 9.22, 1.79], [14.8, 1.42, 4.04], [11.18, 10.75, 5.69], [10.94, 10.55, 13.2], [7.42, 4.11, 13.53], [8.07, 3.37, 2.93], [12.58, 2.16, 1.46], [0.05, 4.61, 0.28], [0.55, 2.45, 7.17], [3.89, 12.11, 0.04], [4.58, 14.72, 9.36], [12.06, 2.42, 5.81], [12.71, 13.78, 12.41]], "Sb": [[8.94, 4.15, 8.8], [11.84, 6.88, 6.63], [5.89, 0.75, 0.62], [5.69, 6.03, 8.29], [3.29, 8.85, 12.04]], "Te": [[11.26, 8.5, 4.37], [6.4, 2.91, 4.94], [6.35, 9.1, 9.52], [13.94, 12.42, 10.47], [1.9, 10.58, 13.97], [13.78, 12.55, 14.56], [12.15, 0.69, 3.54], [1.56, 9.79, 10.0], [9.59, 1.41, 6.43], [13.54, 1.44, 12.81], [10.61, 10.42, 8.25], [2.84, 5.66, 9.62], [6.27, 5.82, 11.91], [1.53, 6.66, 12.53], [2.12, 6.55, 3.49], [6.66, 0.69, 8.07], [5.69, 8.75, 14.71], [0.25, 2.13, 1.22], [13.72, 4.33, 13.02], [8.69, 1.26, 1.68], [7.41, 13.41, 4.61], [12.72, 7.54, 13.91], [13.43, 12.1, 5.42], [3.44, 3.42, 13.9], [2.63, 14.01, 7.74], [10.01, 6.59, 9.89], [10.07, 12.73, 4.37], [11.21, 10.2, 0.93], [0.61, 13.39, 2.15], [5.13, 0.52, 3.93], [10.32, 4.4, 3.94], [6.56, 4.83, 1.05], [7.89, 5.39, 6.43], [13.66, 8.44, 8.12], [2.02, 13.46, 4.6], [9.99, 4.39, 13.11], [4.82, 11.5, 6.57], [7.62, 12.45, 0.37], [8.99, 8.9, 12.51], [6.48, 9.34, 6.75], [3.51, 4.99, 6.92], [3.21, 14.52, 14.46], [3.58, 1.81, 10.61], [1.26, 13.33, 11.83], [14.89, 3.93, 5.12], [0.25, 8.01, 5.0], [5.19, 12.97, 11.21], [7.35, 11.62, 10.05], [10.21, 12.91, 12.36], [14.97, 3.78, 9.39], [1.59, 8.7, 1.27], [12.2, 3.33, 9.12], [11.26, 1.18, 14.42], [13.85, 0.51, 6.86], [13.65, 5.88, 2.17], [2.39, 10.19, 6.04], [4.71, 7.63, 3.73], [13.06, 9.54, 12.03], [7.67, 9.55, 3.35], [0.95, 0.96, 10.7], [9.6, 1.4, 11.09], [9.34, 6.95, 1.24], [6.62, 1.69, 12.95]]}}, "density": {"method": "The volume that VASP's r²SCAN+rVV10 gave after the learned potential's quench.", "known_error": "It was about 4% under the measured density in 32 chalcogenide glasses and films.", "g_per_cm3": 5.44}, "thermal_conductivity": {"method": "Calculated by the harmonic theory of Allen and Feldman, in r²SCAN+rVV10 without spin, by our plane-wave PAW DFT code. That relaxed the cell's atoms again at its volume, to 0.003 eV/Å, and found its force constants by perturbation theory, at 300 eV and Γ. They were interpolated to 4×4×4 wavevectors. The long-ranged forces of the Born charges are left out in this cell, where the filled and empty levels at that k-point, which may be a defect's, lie within 0.5 eV, and the levels there are smeared by 0.05 eV. A mode's diffusivity sums its couplings to the others by the heat flux, and we gave that sum's delta function a Gaussian's standard deviation of 0.29 meV, which is four spacings of the lower half of the modes. The modes have Bose–Einstein statistics, and the structure is frozen at every temperature. Anharmonicity, the long free paths of sound waves, any electrons' heat and a film's interfaces are left out.", "known_error": "It usually reads low, and it failed its check on changes. For about 35 chalcogenide glasses and films at room temperature, it gave a median of about 0.75 of the measured value, and 0.6 to 1.15 for eight in ten. Most bulk selenides read about 0.7, as did Ge₂Sb₂Te₅, the best-measured film, while one laboratory's films and two Te-rich glasses mostly read high. It followed the changes among bulk Ge–Ga–Se glasses, but among like tellurides it did worse than assuming none. Other temperatures are unchecked, and many such glasses soften or crystallise below 600 K.", "at_300_k_w_per_m_k": 0.13, "along_x_y_and_z_at_300_k_w_per_m_k": [0.146, 0.12, 0.123], "by_temperature_w_per_m_k": {"100 K": 0.123, "150 K": 0.127, "200 K": 0.129, "250 K": 0.129, "300 K": 0.13, "400 K": 0.13, "500 K": 0.131, "600 K": 0.131}}, "run_times": ["r²SCAN+rVV10 relaxation, perturbation theory and Allen–Feldman sums in our DFT code (100 atoms): 2,778 s on 16 vCPUs (AMD EPYC)."]}